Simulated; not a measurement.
{"formula": "Mg2InSbO6", "space_group": "R3", "property": "surface energy and band edges", "of": {"face": "(1 0 -1 7)", "terminations": ["O, with Mg (out of MgIn) at 0.42 Å, O at 0.53 Å and MgO at 1.24 Å beneath it as cut", "O, with In (out of MgIn) at 0.41 Å, O at 0.51 Å and SbO at 1.24 Å beneath it as cut"]}, "method": {"name": "r²SCAN on a slab", "program": "dft"}, "notes": ["The cut isn't flat, but goes round some atoms.", "The cut breaks 11.5 Mg–O (2.05 to 2.19 Å), 9.9 In–O (2.10 to 2.26 Å) and 1.6 Sb–O (2.03 Å) bonds per nm², for the two new faces together.", "The slab's two sides differ, so its energy and stress are their means, and any pair of numbers is in the order of the terminations.", "The slab is bare and stoichiometric. A learned potential (PET-OMat) chose its cut.", "The values leave out spin–orbit coupling.", "The remaining notes are on the crystal's structure and ground state.", "The gap in r²SCAN is typically 20 to 30% too narrow, by our tests."], "caution": "Some of these results are doubtful; see the notes after them.", "structure": {"cell": {"a": 5.248, "c": 14.098}, "sites": [["Mg", "3a", 0, 0, 0], ["Mg", "3a", 0, 0, 0.4945], ["In", "3a", 0, 0, 0.2109], ["Sb", "3a", 0, 0, 0.7011], ["O", "9b", 0.0105, 0.7154, 0.6064], ["O", "9b", 0.0281, 0.345, 0.7673]], "relaxed_in": "r²SCAN", "starting_structure": "a calculated one, made by putting other elements into a structure from the Materials Project or the Crystallography Open Database and relaxing it with the learned potential PET-OMat", "slab": {"atoms": 90, "thickness_A": 16.6, "surface_cell": {"a": 5.25, "b": 11.89, "gamma": 102.7}}}, "values": {"mean_surface_energy_J_per_m2": null, "ionisation_energy_eV": null, "electron_affinity_eV": null}, "ground_state": {"method": "r²SCAN", "program": "dft", "energy_above_hull_meV_per_atom": 0, "magnetic_order": "none"}, "notes_on_the_results": {"notes": ["As cut, the slab has an electric field inside, from a polar cut or from charge that passes between its sides, and it wasn't relaxed. Another termination of this face needn't have one. Such a field tilts a slab's levels, and makes its energy depend on its thickness. So its figures are unreliable, and none is given as a value."], "on_the_method": {"known_error": "None applies, since it gives no value."}}, "run_times": {"this_property": ["The learned potential PET-OMat, first guess at the structure, which DFT may not use (10 atoms): 11 s on 4 vCPUs (AMD EPYC).", "The learned potential PET-OMat, screening and relaxations of candidate slabs, 6 runs (at most 128 atoms): from 1.8 min (1 face) to 5.5 min (14 faces) on 16 vCPUs, summing to 17 min.", "r²SCAN single point, 21 runs: from 14 s (50 atoms, 16 k-points, cell with vacuum) to 5.2 min (100 atoms, 64 k-points, cell with vacuum) on 16 vCPUs, summing to 27 min.", "r²SCAN single point, 8 runs: from 11 s (10 atoms, 112 k-points) to 65 s (20 atoms, 63 k-points) on 4 vCPUs, summing to 4.6 min.", "r²SCAN relaxation in a fixed cell, 2 runs (9 k-points, cell with vacuum): 34 s (60 atoms, 7 steps) and 41 s (40 atoms, 10 steps) on 16 vCPUs (AMD EPYC).", "r²SCAN single point with band energies (60 atoms, 12 k-points, bands at 29 k-points, cell with vacuum): 58 s on 16 vCPUs (AMD EPYC).", "r²SCAN single point with band energies (10 atoms, 4×4×4 k-mesh, bands at 1 k-point): 21 s on 4 vCPUs (Intel Xeon).", "HSE06 single point with band energies (10 atoms, 4×4×4 k-mesh, bands at 2 k-points): 26 s on 16 vCPUs (AMD EPYC).", "HSE06 single point (40 atoms, 6 k-points, cell with vacuum): 53 s on 16 vCPUs (AMD EPYC).", "Together these used 13 vCPU-hours.", "These runs were for 7 cuts of its faces together."]}}